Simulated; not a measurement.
{"material": "CuAu(101) on TaN(11−20) (ε-TaN structure)", "family": "metal films on conducting carbides and nitrides", "design": {"metal": "CuAu(101)", "substrate": "epsilon-TaN(11-20)"}, "interface": "CuAu(101) on TaN(11−20) (ε-TaN structure)", "metal_structure": "L1₀", "model": "A clean film on a clean face, at 0 K. It is strained to a common cell with at least six of its atoms to a layer, and never to a smaller one or a multiple of that, even where the two lattices match, so it usually meets the face at many different sites. The work of adhesion is the work to part them, or twice the metal's surface energy if that is less. The contact angle follows from it by the Young–Dupré equation.", "method": "r²SCAN+rVV10 with PAW at 450 eV, in the DFT code. The learned potential PET-MAD searched for the face's reconstruction and the film's placing, and DFT relaxed the lowest that it found, with the ceramic's lower half held and the film's outer layers rigid. There is no dipole correction. Each material's crystal and surface energy, and an insulator's band edges, were calculated once beforehand, and aren't among this design's timed runs.", "check_against_measurements": {"summary": "The work of adhesion was compared with published wetting, mostly read at second hand (Samsonov 1980, Xiao 1996, Nicholas 1998, Frage 2002, and others). Nearly all is of liquid drops, whose works were divided by 0.78, the median ratio of the liquids' measured tensions to the calculated surface energies. Only six pairs on these crystals were scored, too few for a verdict. Changes between Ag, Cu, Co and Ni on TiN were 0.89 J/m² off, against 1.68 for predicting none. The one change of substrate was 2.7 J/m² off, against a single doubtful angle for Co on ZrN, so the least change is supported only for a change of metal. On TiN and TiC, Ag, Cu, Co and Sn came out 0.5 to 1.2 J/m² too high. Pairs that reacted in the laboratory or were disputed were left out, though some are allowed here, such as Co on TiC. The angle was not scored, and the height is unchecked. Those six are all on the rock salt structure. Two that were found later, Cu on Mo₂C and Ag on Ti₂SnC, were missed by 0.1 and 0.2 J/m². The second was calculated to wet fully, so its value is just twice silver's surface energy. The other structures are unchecked, as are films of Sb, Bi and compounds.", "properties": {"work of adhesion": {"bar": "missed, with an error in a change of 1.30 J/m² where at most 0.45 was allowed, on 4 independent changes where 8 were needed", "least_change_taken_as_resolved": "1.5 J/m²"}}}, "warnings": ["The film is perfectly ordered, and none of its elements is let gather at a face. Its contact angle is only formal."], "work_of_adhesion_J_per_m2": 1.67, "work_to_part_J_per_m2": 1.67, "work_to_part_before_sides_relax_J_per_m2": 1.88, "work_to_part_by_PET_MAD_J_per_m2": 1.05, "given_back_as_sides_relax_J_per_m2": {"film": 0.16, "ceramic": 0.04}, "contact_angle_degrees": 79, "metal_surface_energy_J_per_m2": 1.41, "ceramic_surface_energy_mean_of_both_faces_J_per_m2": 2.79, "first_layer_above_highest_ceramic_atom_angstrom": 2.07, "first_layer_to_nearest_ceramic_atom": {"Au–Ta": {"least_angstrom": 2.94, "mean_angstrom": 3.08, "film_atoms": 6, "film_atoms_near_the_least": 6, "near_means_within_angstrom": 0.35}, "Au–N": {"least_angstrom": 2.72, "mean_angstrom": 2.93, "film_atoms": 6, "film_atoms_near_the_least": 3, "near_means_within_angstrom": 0.35}, "Cu–Ta": {"least_angstrom": 3.08, "mean_angstrom": 3.09, "film_atoms": 6, "film_atoms_near_the_least": 6, "near_means_within_angstrom": 0.35}, "Cu–N": {"least_angstrom": 1.99, "mean_angstrom": 2.01, "film_atoms": 6, "film_atoms_near_the_least": 6, "near_means_within_angstrom": 0.35}}, "in_the_top_angstrom_of_a_cell_of_the_bare_face": "3 N and 3 Ta", "area_angstrom2": 78.3, "film_principal_strains": [0.0529, -0.0396], "angle_as_laid_between_film_shortest_in_plane_bond_and_face_shortest_repeat_degrees": 34.5, "k_mesh": [3, 3, 1], "crystals": ["TaN is indexed in P-62m, with a = 5.189 Å, c = 2.904 Å, as DFT relaxed it. It started from the Crystallography Open Database's entry 2106407, which PET-MAD relaxed first.", "CuAu is indexed in P4/mmm, with a = 2.845 Å, c = 3.533 Å, as DFT relaxed it. It started from the Crystallography Open Database's entry 9004223, which PET-MAD relaxed first."], "structure_relaxed_by_PET_MAD": {"cell_angstrom": [[0.0, 8.713, 0.0], [-8.988, 0.0, 0.0], [0.0, 0.0, 28.891]], "elements": ["Ta", "Ta", "Ta", "Ta", "Ta", "Ta", "Ta", "Ta", "Ta", "N", "N", "N", "N", "N", "N", "N", "N", "N", "Ta", "Ta", "Ta", "Ta", "Ta", "Ta", "Ta", "Ta", "Ta", "N", "N", "N", "N", "N", "N", "N", "N", "N", "Ta", "Ta", "Ta", "Ta", "Ta", "Ta", "Ta", "Ta", "Ta", "N", "N", "N", "N", "N", "N", "N", "N", "N", "Ta", "Ta", "Ta", "Ta", "Ta", "Ta", "Ta", "Ta", "Ta", "N", "N", "N", "N", "N", "N", "N", "N", "N", "Cu", "Cu", "Cu", "Cu", "Cu", "Cu", "Au", "Au", "Au", "Au", "Au", "Au", "Cu", "Cu", "Cu", "Cu", "Cu", "Cu", "Au", "Au", "Au", "Au", "Au", "Au", "Cu", "Cu", "Cu", "Cu", "Cu", "Cu", "Au", "Au", "Au", "Au", "Au", "Au", "Cu", "Cu", "Cu", "Cu", "Cu", "Cu", "Au", "Au", "Au", "Au", "Au", "Au"], "positions_angstrom": [[-2.825, 1.452, 6.363], [-2.825, 4.356, 6.363], [-2.825, 7.26, 6.363], [-0.002, 0.0, 6.491], [-0.002, 2.905, 6.491], [-0.002, 5.809, 6.491], [-6.167, 1.452, 6.363], [-6.167, 4.356, 6.363], [-6.167, 7.26, 6.363], [-4.496, 8.713, 6.464], [-4.496, 2.904, 6.464], [-4.496, 5.808, 6.464], [-7.264, 8.712, 5.5], [-7.264, 2.904, 5.5], [-7.264, 5.808, 5.5], [-1.728, 0.0, 5.5], [-1.728, 2.904, 5.5], [-1.728, 5.809, 5.5], [-7.449, 1.452, 8.846], [-7.449, 4.356, 8.846], [-7.449, 7.26, 8.846], [-4.494, 8.713, 8.682], [-4.494, 2.904, 8.682], [-4.494, 5.808, 8.682], [-1.54, 1.452, 8.845], [-1.54, 4.356, 8.845], [-1.54, 7.26, 8.845], [-0.0, 8.712, 9.249], [-0.0, 2.904, 9.249], [-0.0, 5.808, 9.249], [-2.729, 0.0, 9.819], [-2.729, 2.904, 9.819], [-2.729, 5.808, 9.819], [-6.259, 0.0, 9.819], [-6.259, 2.904, 9.819], [-6.259, 5.808, 9.819], [-2.996, 1.457, 11.391], [-2.992, 4.357, 11.412], [-2.996, 7.258, 11.391], [-0.008, -0.001, 11.339], [-0.007, 2.908, 11.344], [-0.007, 5.804, 11.344], [-6.002, 1.457, 11.39], [-6.005, 4.357, 11.411], [-6.002, 7.258, 11.39], [-4.498, -0.002, 12.222], [-4.498, 2.908, 12.252], [-4.497, 5.802, 12.252], [-7.252, -0.0, 12.343], [-7.267, 2.915, 12.376], [-7.267, 5.799, 12.377], [-1.748, -0.002, 12.347], [-1.732, 2.914, 12.38], [-1.732, 5.798, 12.38], [-7.467, 1.448, 13.941], [-7.47, 4.358, 13.981], [-7.467, 7.27, 13.944], [-4.501, 1.449, 13.98], [-4.5, 4.357, 14.034], [-4.501, 7.268, 13.983], [-1.536, 1.447, 13.944], [-1.53, 4.357, 13.983], [-1.536, 7.27, 13.946], [-0.007, 0.002, 14.45], [-0.006, 2.865, 14.589], [-0.006, 5.848, 14.588], [-3.025, 0.003, 14.61], [-3.02, 2.868, 14.69], [-3.02, 5.846, 14.688], [-5.979, 0.002, 14.607], [-5.98, 2.867, 14.688], [-5.98, 5.846, 14.687], [-8.991, 10.971, 16.528], [-8.994, 15.157, 16.531], [-11.982, 10.963, 16.614], [-11.977, 15.166, 16.617], [-14.99, 10.964, 16.613], [-14.992, 15.166, 16.616], [-10.475, 13.062, 17.006], [-10.459, 17.419, 16.829], [-13.486, 13.065, 17.033], [-13.483, 17.418, 16.857], [-16.496, 13.064, 17.005], [-16.506, 17.418, 16.831], [-8.989, 13.054, 19.117], [-8.987, 17.403, 19.001], [-11.974, 13.053, 19.114], [-11.978, 17.402, 18.995], [-14.991, 13.053, 19.114], [-14.985, 17.402, 18.995], [-10.477, 10.836, 18.886], [-10.477, 15.238, 18.892], [-13.48, 10.835, 18.908], [-13.481, 15.236, 18.913], [-16.484, 10.837, 18.886], [-16.485, 15.237, 18.892], [-8.988, 10.568, 21.175], [-8.988, 14.924, 21.175], [-11.984, 10.568, 21.175], [-11.984, 14.924, 21.175], [-14.98, 10.568, 21.175], [-14.98, 14.924, 21.175], [-10.486, 12.746, 21.175], [-10.486, 17.102, 21.175], [-13.482, 12.746, 21.175], [-13.482, 17.102, 21.175], [-16.478, 12.746, 21.175], [-16.478, 17.102, 21.175], [-8.988, 12.282, 23.391], [-8.988, 16.638, 23.391], [-11.984, 12.282, 23.391], [-11.984, 16.638, 23.391], [-14.98, 12.282, 23.391], [-14.98, 16.638, 23.391], [-10.486, 10.103, 23.391], [-10.486, 14.46, 23.391], [-13.482, 10.103, 23.391], [-13.482, 14.46, 23.391], [-16.478, 10.103, 23.391], [-16.478, 14.46, 23.391]]}, "structure_relaxed_by_DFT": {"cell_angstrom": [[0.0, 8.713, 0.0], [-8.988, 0.0, 0.0], [0.0, 0.0, 28.891]], "elements": ["Ta", "Ta", "Ta", "Ta", "Ta", "Ta", "Ta", "Ta", "Ta", "N", "N", "N", "N", "N", "N", "N", "N", "N", "Ta", "Ta", "Ta", "Ta", "Ta", "Ta", "Ta", "Ta", "Ta", "N", "N", "N", "N", "N", "N", "N", "N", "N", "Ta", "Ta", "Ta", "Ta", "Ta", "Ta", "Ta", "Ta", "Ta", "N", "N", "N", "N", "N", "N", "N", "N", "N", "Ta", "Ta", "Ta", "Ta", "Ta", "Ta", "Ta", "Ta", "Ta", "N", "N", "N", "N", "N", "N", "N", "N", "N", "Cu", "Cu", "Cu", "Cu", "Cu", "Cu", "Au", "Au", "Au", "Au", "Au", "Au", "Cu", "Cu", "Cu", "Cu", "Cu", "Cu", "Au", "Au", "Au", "Au", "Au", "Au", "Cu", "Cu", "Cu", "Cu", "Cu", "Cu", "Au", "Au", "Au", "Au", "Au", "Au", "Cu", "Cu", "Cu", "Cu", "Cu", "Cu", "Au", "Au", "Au", "Au", "Au", "Au"], "positions_angstrom": [[-2.825, 1.452, 6.363], [-2.825, 4.356, 6.363], [-2.825, 7.26, 6.363], [-0.002, 0.0, 6.491], [-0.002, 2.905, 6.491], [-0.002, 5.809, 6.491], [-6.167, 1.452, 6.363], [-6.167, 4.356, 6.363], [-6.167, 7.26, 6.363], [-4.496, 8.713, 6.464], [-4.496, 2.904, 6.464], [-4.496, 5.808, 6.464], [-7.264, 8.712, 5.5], [-7.264, 2.904, 5.5], [-7.264, 5.808, 5.5], [-1.728, 0.0, 5.5], [-1.728, 2.904, 5.5], [-1.728, 5.809, 5.5], [-7.449, 1.452, 8.846], [-7.449, 4.356, 8.846], [-7.449, 7.26, 8.846], [-4.494, 8.713, 8.682], [-4.494, 2.904, 8.682], [-4.494, 5.808, 8.682], [-1.54, 1.452, 8.845], [-1.54, 4.356, 8.845], [-1.54, 7.26, 8.845], [-0.0, 8.712, 9.249], [-0.0, 2.904, 9.249], [-0.0, 5.808, 9.249], [-2.729, 0.0, 9.819], [-2.729, 2.904, 9.819], [-2.729, 5.808, 9.819], [-6.259, 0.0, 9.819], [-6.259, 2.904, 9.819], [-6.259, 5.808, 9.819], [-3.002, 1.456, 11.39], [-2.999, 4.358, 11.42], [-3.002, 7.26, 11.39], [0.0, 0.002, 11.324], [0.001, 2.911, 11.333], [0.001, 5.806, 11.333], [-5.985, 1.456, 11.39], [-5.988, 4.358, 11.42], [-5.985, 7.26, 11.39], [-4.494, 0.003, 12.193], [-4.494, 2.91, 12.228], [-4.494, 5.808, 12.229], [-7.243, 0.003, 12.32], [-7.254, 2.915, 12.36], [-7.254, 5.804, 12.36], [-1.744, 0.003, 12.32], [-1.733, 2.915, 12.359], [-1.733, 5.804, 12.36], [-7.458, 1.446, 13.917], [-7.46, 4.361, 13.979], [-7.458, 7.275, 13.918], [-4.494, 1.447, 13.962], [-4.493, 4.361, 14.029], [-4.493, 7.275, 13.962], [-1.529, 1.446, 13.917], [-1.527, 4.361, 13.979], [-1.529, 7.275, 13.918], [0.0, 0.005, 14.393], [0.0, 2.868, 14.526], [0.0, 5.855, 14.527], [-3.005, 0.005, 14.545], [-3.005, 2.866, 14.627], [-3.005, 5.857, 14.629], [-5.983, 0.005, 14.545], [-5.982, 2.866, 14.628], [-5.982, 5.857, 14.629], [-8.988, 11.003, 16.475], [-8.988, 15.197, 16.468], [-11.973, 11.009, 16.535], [-11.971, 15.189, 16.526], [-14.99, 11.009, 16.535], [-14.992, 15.189, 16.526], [-10.469, 13.1, 16.934], [-10.471, 17.46, 16.809], [-13.482, 13.101, 16.967], [-13.481, 17.458, 16.824], [-16.495, 13.1, 16.934], [-16.491, 17.46, 16.808], [-8.988, 13.129, 19.059], [-8.988, 17.469, 18.97], [-11.973, 13.129, 19.058], [-11.98, 17.468, 18.97], [-14.991, 13.129, 19.058], [-14.983, 17.468, 18.97], [-10.483, 10.892, 18.807], [-10.483, 15.3, 18.798], [-13.482, 10.889, 18.818], [-13.482, 15.299, 18.809], [-16.481, 10.892, 18.807], [-16.481, 15.3, 18.798], [-8.988, 10.512, 21.089], [-8.988, 14.869, 21.089], [-11.984, 10.512, 21.089], [-11.984, 14.869, 21.089], [-14.98, 10.512, 21.089], [-14.98, 14.869, 21.089], [-10.486, 12.691, 21.089], [-10.486, 17.047, 21.089], [-13.482, 12.691, 21.089], [-13.482, 17.047, 21.089], [-16.478, 12.691, 21.089], [-16.478, 17.047, 21.089], [-8.988, 12.226, 23.305], [-8.988, 16.583, 23.305], [-11.984, 12.226, 23.305], [-11.984, 16.583, 23.305], [-14.98, 12.226, 23.305], [-14.98, 16.583, 23.305], [-10.486, 10.048, 23.305], [-10.486, 14.405, 23.305], [-13.482, 10.048, 23.305], [-13.482, 14.405, 23.305], [-16.478, 10.048, 23.305], [-16.478, 14.405, 23.305]]}, "run_times": ["search of a film's placings with PET-MAD (120 atoms): 82 s on 16 vCPUs (AMD EPYC).", "r²SCAN+rVV10 relaxation of a slab, 5 runs (48 to 120 atoms): 50 to 467 s each on 16 vCPUs (AMD EPYC, Intel Xeon)."]}